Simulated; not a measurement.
{"formula": "FeCo2", "space_group": "P-3m1", "property": "magnetic ground state among collinear orders", "method": {"name": "r²SCAN", "program": "dft", "known_error": "On metals of V to Ni other than oxides and halides in our tests, it told rightly whether a magnet has a net moment or is an antiferromagnet in 82 of 96, made strong magnets' net moments 14% too large on average, and gave moments to 13 of 22 that have no magnetic order. Its competing phases and elements may have used any of our builds. Put on one zero, their energies agreed within 0.13 meV per atom in nine of ten, but about one magnetic run in fifty ended in another state."}, "notes": ["The moments are spins alone, and a site's is that within a sphere whose radius is about 0.4 of its atom's shortest bond.", "A label such as Co1 counts that element's sites, in the structure's order.", "Moments that are too large can reverse the polarisation's sign, as they do in iron.", "r²SCAN puts the magnetic metals Cr, Fe and Co too low in energy beside many of their compounds, so one that has been made can seem unstable, most of all where that element is among its competing phases.", "In our tests r²SCAN made most magnetic metals' net moments too large, a few by over half. A weak moment can be several times too large, and even a large one may not be real."], "caution": "Some of these results are doubtful; see the notes after them.", "structure": {"cell": {"a": 3.992, "c": 4.891}, "sites": [["Fe", "2d", "1/3", "2/3", 0.1689], ["Co", "1a", 0, 0, 0], ["Co", "1b", 0, 0, 0.5], ["Co", "2d", "1/3", "2/3", 0.6682]], "relaxed_in": "r²SCAN", "starting_structure": "a calculated one from the Alexandria database"}, "values": {"magnetic_order": "ferromagnetic", "kind_of_order_is_decided_in_this_method": true, "net_moment_μB_per_formula_unit": 6.66, "magnetisation_T": 2.3, "site_moments_μB": {"Fe": 3.0, "Co1": 1.98, "Co2": 2.08, "Co3": 1.99}, "spin_polarisation_at_fermi_level_percent": -68, "list_of_orders": [{"order": "parallel spins", "energy_meV_per_magnetic_atom": 0}, {"order": "spins opposed in 1/5 of the Co3–Fe pairs at 2.44 Å, half of the Co1–Co2 pairs at 2.44 Å and half of the Co2–Co3 pairs at 2.45 Å", "energy_meV_per_magnetic_atom": 184}, {"order": "spins opposed in none of the Co3–Fe pairs at 2.44 Å, all of the Co1–Co2 pairs at 2.44 Å and all of the Co2–Co3 pairs at 2.45 Å", "energy_meV_per_magnetic_atom": 185}, {"order": "spins opposed in all of the Co3–Fe pairs at 2.44 Å, all of the Co1–Co2 pairs at 2.44 Å and none of the Co2–Co3 pairs at 2.45 Å", "energy_meV_per_magnetic_atom": 409}]}, "ground_state": {"method": "r²SCAN", "program": "dft", "energy_above_hull_meV_per_atom": 22}, "notes_on_the_results": {"notes": ["By their coarse meshes of k-points, the list's energies can be several meV off.", "The polarisation is averaged over about 0.1 eV, and is negative since it favours the minority spin.", "Another structure of this formula, one from Alexandria in space group P4/mmm, lies 10 meV per atom below the crystal.", "This is the lowest state found from 22 collinear starts. The list's distances and energies, per Fe or Co atom, are from rougher runs with fewer k-points, on the structure relaxed from parallel spins. With the two compared states relaxed and with the full k-points, the best other state lies 170 meV per Fe or Co atom higher. The list leaves out further states, from +223 up."]}}